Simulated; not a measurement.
{"formula": "CsLaCoO4", "space_group": "P2_1/m", "property": "band gap", "method": {"name": "HSE06, without phonons or spin–orbit coupling", "program": "dft", "known_error": "In our tests on 44 magnetic insulators of 3d metals, HSE06 missed the measured gap, mostly an edge of absorption, by 0.7 eV on average, and was usually too wide."}, "notes": ["Whether the gap is direct is judged in the zone of the magnetic cell, which is twice as large as the crystal's primitive cell and folds its bands.", "Excitations within a partly filled d shell can absorb light far below this gap.", "The remaining notes are on the crystal's structure and ground state.", "r²SCAN+U can choose the wrong magnetic order, or give one to a crystal that really has none."], "structure": {"cell": {"a": 5.893, "b": 5.813, "c": 8.088, "beta": 92.21}, "sites": [["Cs", "2e", 0.2522, 0.25, 0.396], ["La", "2e", 0.7129, 0.25, 0.9625], ["Co", "2e", 0.2064, 0.25, 0.8328], ["O", "2e", 0.1141, 0.25, 0.0423], ["O", "2e", 0.9473, 0.25, 0.7153], ["O", "4f", 0.4012, 0.012, 0.8233]], "relaxed_in": "r²SCAN+U (U = 2.3 eV on Co)", "starting_structure": "a calculated one from the Alexandria database"}, "values": {"band_gap_eV": 3.07, "gap_type": "direct", "least_direct_gap_eV": 3.07, "sizes_of_the_largest_moments_within_atomic_spheres_μB": {"Co": 3.02, "O": 0.42}}, "ground_state": {"method": "r²SCAN+U", "program": "dft", "energy_above_hull_meV_per_atom": 79, "band_gap_eV": 1.77, "magnetic_order": "antiferromagnetic"}, "run_times": {"this_property": ["HSE06 single point with band energies (28 atoms, 18 k-points, bands at 6 k-points, spin-polarised): 86 s on 32 vCPUs (Intel Xeon)."]}}